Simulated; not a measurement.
{"title": "On chlorinated monoclinic HfO₂(-111), with 9.2 Cl per nm², one Hf atom takes 1 SMe₂", "sort": "ligand addition", "process": "A model of a step in thermal atomic layer etching. Materials and reagents are varied systematically, so this pair needn't be a known or workable etch.", "surface": "chlorinated monoclinic HfO₂(-111), with 9.2 Cl per nm². The reacting atom is one of the top Hf atoms, chosen for its bonds to Cl. As prepared it has 4 O and 3 Cl as neighbours, of which no Cl is terminal. But the starting surface here is a rebuilt form that a search found, 0.76 eV below the prepared one in r²SCAN+rVV10, in which the Hf atom has already come out onto the surface, 3.2 Å from its site, and has 5 Cl and 1 O as neighbours. Some O and Cl have also changed sites.", "notation": "Each energy is that of its equation's right side less the left, so it's negative where energy is released. What isn't in square brackets is a gas. SMe₂ is dimethyl sulfide.", "series": [{"series": "On chlorides, heavier halides and chlorinated surfaces, a metal atom takes 1 SMe₂", "what_changes": "the surface", "here": "chlorinated monoclinic HfO₂(-111), with 9.2 Cl per nm²"}, {"series": "On chlorinated monoclinic HfO₂(-111), with 9.2 Cl per nm², one Hf atom takes 1 of a neutral base", "what_changes": "the ligand", "here": "SMe₂"}, {"series": "On chlorinated monoclinic HfO₂(-111), with 9.2 Cl per nm², one Hf atom takes one SMe₂ after another", "what_changes": "their number", "here": 1}], "method": {"slab": "The slab was cut from the bulk crystal, with 3 trilayers, of which the lowest is held. Some of the top layer's O were each exchanged for two Cl, at places that were sought with the learned potential PET-MAD and ranked in r²SCAN+rVV10. Its back has the same ending, which is held too. For this record DFT relaxed all but the 42 held atoms of the slab's 120 (Hf₃₆O₆₀Cl₂₄), in a periodic cell of 11.87 by 12.09 Å at 114° (1.31 nm²) that is 30 Å high.", "dft": "Plane-wave PAW DFT in our DFT code, with a cutoff of 570 eV (around which the plane waves fade out), the Γ point alone, Gaussian smearing of 0.02 eV and a dipole correction. Each gas is one molecule in a box, at the same cutoff. Structures were converged on r²SCAN+rVV10's own forces, to 0.03 eV/Å unless a doubt says otherwise, by our optimiser, in which a learned potential only chooses the next point. Each energy is then a single point with a search for lower electronic states, magnetic ones included. The values in HSE06-D3(BJ), rev-vdW-DF2, RPBE and ωB97M-V are such single points on r²SCAN+rVV10's structures, and not those methods' own minima or saddles. RPBE has no dispersion term, so can put a state that dispersion binds, as it does a large adsorbed molecule, far too high.", "search": "Each changed surface was searched with the potential PET-MAD-S 1.6, learned from r²SCAN without spin, with D3(BJ) added, in 288 to 528 relaxations from random starts, short hot dynamics, ligands placed anew and hops of anions. Only forms in which every ligand is whole and bonded to the reacting atom, and no other metal atom has moved by over 1.6 Å, were counted. Those counts include a deeper search, from new starts and with more moves of anions, for the starting surface and the surface without its Hf atom and 4 Cl. The prepared surface stays the start unless DFT puts another form over 0.1 eV lower. The vacancy was also searched without the limit on moves, which gained 0.1 eV at most. More starts were then made from these states' forms and their relatives' (with other ligands, or more or fewer, on this slab or a like one), and most were first relaxed and ranked with a second learned potential. Such a start led DFT to the given form of [the starting surface]. This record's counts and times leave out that ranking, and the starts that weren't kept. Molecules' shapes and spins were searched with the learned potential OrbMol-v2. DFT relaxed the lowest one or few of each, and its own lowest is given. A lower form may exist."}, "known_errors": ["This sort of step hasn't been checked against measurements on surfaces.", "A search with twice the effort and another seed led DFT to a form of one of the changed surfaces over 0.1 eV lower in 11 of 46 repeated cases (by up to 1.33 eV). Those repeats were made without any deeper search. On halides, slabs with 1.5 to 2.1 times the atoms changed 12 cases' energies by 0.076 eV on average (2.1% of their mean size), and by at most 0.22. VASP, on the same structures and where it found the same total moments, changed 26 cases' energies by 0.035 eV on average (1.3% of their mean size), and by at most 0.18. A finer k-mesh changed 24 cases' energies by 0.007 eV on average (0.2% of their mean size), and by at most 0.08.", "With two or more ligands on the atom, one search alone can miss a far lower form. ", "Molecules and crystals passed our check of the changes between like cases, against measured or tabulated enthalpies, which include the vibrations that these energies lack. r²SCAN+rVV10's mean errors, with their shares of the enthalpies' mean size, were 0.17 eV (5%) for 19 sublimations of halides, 0.10 eV (9%) for 13 gaseous dimers and adducts, 0.31 eV (33%) for 9 gas reactions that each exchange two to four F for Cl (half of it from InF₃ alone) and 0.33 eV (35%) for 4 reactions that form gaseous acetylacetonates. In the first two groups its values mostly lie above the enthalpies. On r²SCAN+rVV10's structures the four shares were 4, 8, 50 and 52% in HSE06-D3(BJ); 11, 10, 39 and 46% in rev-vdW-DF2; 43, 42, 41 and 53% in RPBE; 4, 5, 35 and 24% in ωB97M-V.", "Energies are electronic ones, extrapolated to no smearing, with no zero-point, thermal or entropy terms and no spin–orbit coupling. They hold for this slab and coverage, and the slab's size wasn't varied for this case.", "These are differences between minima. No barrier was calculated, nor any decomposition of the ligands, and each gas is the one written molecule, though some would condense or form larger ones."], "doubts": ["Its Cl are crowded, as close as about 3 Å, so taking one off also releases strain."], "values": [{"quantity": "energy for the atom to leave as its plain halide", "definition": "[the starting surface] → [the surface without its Hf atom and 4 Cl] + HfCl₄", "eV": {"r²SCAN+rVV10": 2.27, "HSE06-D3(BJ)": 2.53, "rev-vdW-DF2": 1.85, "RPBE": 0.02, "ωB97M-V": 2.51}, "agreement": "The 4 methods with dispersion agree on the sign, and span 0.68 eV, or 30% of r²SCAN+rVV10's value."}, {"quantity": "energy of the whole removal from this site", "definition": "[the starting surface] + SMe₂ → [the surface without its Hf atom and 4 Cl] + HfCl₄(SMe₂)", "eV": {"r²SCAN+rVV10": 1.43, "HSE06-D3(BJ)": 1.69, "rev-vdW-DF2": 1.11, "ωB97M-V": 1.69}}], "notes": ["In 144 relaxations, from the site as it was prepared, the potential found no minimum for the Hf atom with 1 SMe₂ on it, or for a state on the way to it. Most often a ligand was no longer bonded to the reacting atom. So the values that need it aren't given.", "Around the vacancy, 1 of the surface's own O has changed site. That state's energy includes this, on which the methods can differ much."], "states": {"about": "All of these are r²SCAN+rVV10's, unless a key names another method. An atom's number is its place in the cell, and a bonded neighbour is any atom within about 1.3 times the sum of the covalent radii. A slab's gap and edges are those of the whole thin slab at its k-points, surface states and underside included, so they aren't the material's own. Where a molecule has no bound empty level, its LUMO is a state of its box. The dipole is the whole cell's, and is positive where its positive end is on top. Numbers differ from state to state. Positions are those of the reacting atom, its ligands and their bonded neighbours, or of the atoms around a vacancy, with the vacuum along +z.", "each": [{"state": "the starting surface", "formula": "Hf₃₆O₆₀Cl₂₄", "other_starts_relaxed_by_dft_lie_higher_by_eV": [0.72, 0.72, 0.75, 0.76], "bonded_neighbours_Å": {"Hf107": "O104 2.06, Cl109 2.29, Cl110 2.34, Cl120 2.50, Cl114 2.52, Cl116 2.86"}, "bonds_that_tie_it_to_the_surface_Å": {"Hf107": [2.06, 2.5, 2.52, 2.86]}, "bader_charges_e": {"Hf107": 2.5}, "gap_eV": {"r²SCAN+rVV10": 3.55, "HSE06-D3(BJ)": 4.51}, "band_edges_from_the_vacuum_eV": {"r²SCAN+rVV10": {"highest_filled": -7.9, "lowest_empty": -4.36}, "HSE06-D3(BJ)": {"highest_filled": -8.5, "lowest_empty": -4.0}}, "dipole_e_Å": -0.1, "positions_Å": "O104 6.71 9.08 15.71; Hf107 6.29 8.54 17.65; Cl109 7.94 8.76 19.23; Cl110 4.61 7.65 19.00; Cl114 7.03 6.25 16.92; Cl116 3.93 8.69 16.04; Cl120 5.54 10.93 17.63"}, {"state": "SMe₂", "formula": "C₂H₆S", "bader_charges_e": {"S1": 0.01}}, {"state": "the surface without its Hf atom and 4 Cl", "formula": "Hf₃₅O₆₀Cl₂₀", "other_starts_relaxed_by_dft_lie_higher_by_eV": [0.0, 0.34, 0.34, 0.5], "bonded_neighbours_Å": {"Cl115": "Hf94 2.48, Hf101 2.60", "O104": "Hf88 1.93, Hf101 1.98", "Hf101": "O104 1.98, O98 1.98, O77 2.00, O93 2.15, O87 2.29, Cl115 2.60", "Hf94": "O99 2.06, O85 2.11, O82 2.12, O93 2.16, O73 2.22, Cl115 2.48, Cl111 2.68", "Cl108": "Hf59 2.53, Hf89 2.55", "Cl109": "Hf95 2.54, Hf100 2.62", "Hf89": "O105 2.04, O80 2.05, O85 2.20, O83 2.25, O71 2.34, Cl114 2.38, Cl108 2.55", "Hf88": "O104 1.93, O84 2.08, O92 2.14, O79 2.20, O72 2.24, O87 2.26, Cl113 2.69"}, "gap_eV": {"r²SCAN+rVV10": 3.48, "HSE06-D3(BJ)": 4.45}, "dipole_e_Å": 0.34, "positions_Å": "Hf88 2.24 9.04 14.48; Hf89 7.80 5.41 14.71; Hf94 8.46 9.37 14.71; Hf101 5.12 10.62 14.81; O104 3.85 9.27 15.52; Cl108 5.81 6.82 13.96; Cl109 3.71 5.14 16.27; Cl115 6.57 9.03 16.29"}, {"state": "HfCl₄(SMe₂)", "formula": "HfC₂H₆SCl₄", "bonded_neighbours_Å": {"Hf1": "Cl3 2.33, Cl4 2.34, Cl5 2.34, Cl2 2.34, S6 2.78"}, "bader_charges_e": {"Hf1": 2.4, "Cl2": -0.63, "Cl3": -0.62, "Cl4": -0.63, "Cl5": -0.63, "S6": -0.05}, "homo_lumo_gap_eV": {"r²SCAN+rVV10": 4.52, "HSE06-D3(BJ)": 5.42}, "positions_Å": "Hf1 8.33 8.23 8.70; Cl2 7.52 7.47 6.64; Cl3 8.14 6.25 9.91; Cl4 6.88 9.56 9.96; Cl5 10.61 8.62 9.00; S6 8.65 10.52 7.16; C7 9.10 11.83 8.30; C8 6.99 11.05 6.69; H9 8.37 11.90 9.10; H10 10.08 11.58 8.70; H11 9.16 12.77 7.75; H12 7.06 11.99 6.15; H13 6.37 11.16 7.58; H14 6.58 10.28 6.04"}, {"state": "HfCl₄", "formula": "HfCl₄", "bonded_neighbours_Å": {"Hf1": "Cl5 2.30, Cl4 2.30, Cl2 2.30, Cl3 2.30"}, "bader_charges_e": {"Hf1": 2.39, "Cl5": -0.6}}]}, "run_times": ["r²SCAN+rVV10 relaxation in our DFT code, with the learned potential PET-MAD choosing the steps, 17 runs (115 to 120 atoms): 49 to 124 s each on 16 vCPUs (AMD EPYC, AMD EPYC 9755).", "r²SCAN+rVV10 single point in our DFT code, with a search for lower electronic states, 17 runs (115 to 120 atoms): 109 to 306 s each on 16 vCPUs (AMD EPYC, AMD EPYC 9755).", "search for low forms with the learned potential PET-MAD and D3(BJ), 3 runs (115 to 120 atoms): 860 to 2,936 s each on 16 vCPUs (AMD EPYC, Intel Xeon).", "search for low forms with the learned potential PET-MAD and D3(BJ), 3 runs (115 to 120 atoms): 1,703 to 2,134 s each on 32 vCPUs (AMD EPYC, Intel Xeon).", "rev-vdW-DF2 single point in our DFT code, with a search for lower electronic states, 3 runs (115 to 120 atoms): 59 to 175 s each on 16 vCPUs (AMD EPYC, AMD EPYC 9755).", "RPBE single point in our DFT code, with a search for lower electronic states, 3 runs (115 to 120 atoms): 42 to 152 s each on 16 vCPUs (AMD EPYC, AMD EPYC 9755).", "HSE06-D3(BJ) single point in our DFT code, with a search for lower electronic states (120 atoms): 22 s on one H100.", "ωB97M-V single point in our DFT code, with a search for lower electronic states (120 atoms): 77 s on one H100.", "search for a molecule's low forms with the learned potential OrbMol-v2, 3 runs (5 to 14 atoms): 9 to 18 s each on 8 vCPUs (Intel Xeon).", "r²SCAN+rVV10 relaxation of a molecule in our DFT code, with the learned potential OrbMol-v2 choosing the steps, 3 runs (5 to 14 atoms): 17 to 68 s each on 16 vCPUs (AMD EPYC, Intel Xeon).", "r²SCAN+rVV10 single point of a molecule in our DFT code, with a search for lower electronic states, 2 runs (5 to 9 atoms): 41 s each on 8 vCPUs (AMD EPYC).", "rev-vdW-DF2 single point of a molecule in our DFT code, with a search for lower electronic states, 2 runs (5 to 9 atoms): 22 to 23 s each on 8 vCPUs (AMD EPYC).", "RPBE single point of a molecule in our DFT code, with a search for lower electronic states, 2 runs (5 to 9 atoms): 12 s each on 8 vCPUs (AMD EPYC).", "HSE06-D3(BJ) single point of a molecule in our DFT code, with a search for lower electronic states (9 atoms): 29 s on 8 vCPUs (AMD EPYC).", "ωB97M-V single point of a molecule in our DFT code, with a search for lower electronic states (9 atoms): 81 s on 8 vCPUs (AMD EPYC).", "HSE06-D3(BJ) single point in our DFT code, with a search for lower electronic states (115 atoms): 23 s on one H200.", "ωB97M-V single point in our DFT code, with a search for lower electronic states (115 atoms): 60 s on one H200.", "r²SCAN+rVV10 single point of a molecule in our DFT code, with a search for lower electronic states (14 atoms): 92 s on 16 vCPUs (AMD EPYC 9755).", "rev-vdW-DF2 single point of a molecule in our DFT code, with a search for lower electronic states (14 atoms): 42 s on 16 vCPUs (Intel Xeon 6975P-C).", "RPBE single point of a molecule in our DFT code, with a search for lower electronic states (14 atoms): 28 s on 16 vCPUs (AMD EPYC 9755).", "HSE06-D3(BJ) single point of a molecule in our DFT code, with a search for lower electronic states, 2 runs (5 to 14 atoms): 11 to 12 s each on one H100.", "ωB97M-V single point of a molecule in our DFT code, with a search for lower electronic states (14 atoms): 38 s on one H100.", "ωB97M-V single point of a molecule in our DFT code, with a search for lower electronic states (5 atoms): 16 s on one H200.", "HSE06-D3(BJ) single point in our DFT code, with a search for lower electronic states (115 atoms): 547 s on 16 vCPUs (AMD EPYC).", "ωB97M-V single point in our DFT code, with a search for lower electronic states (115 atoms): 2,744 s on 16 vCPUs (AMD EPYC)."]}